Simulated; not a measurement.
{"material": "amorphous SiO₂/largely crystalline HfO₂ with an oxide layer of 75% Pb and 25% Sr", "family": "dipole layers between amorphous silica and largely crystalline hafnia", "design": {"dopant": "Pb", "codopant": "Sr", "share": 25}, "added_cations_1e14_per_cm2": {"Pb": 5.44, "Sr": 1.81}, "method": "Learned potentials made this structure. NEP89 quenched the two films, and PET-MAD relaxed them, and then, with every mass set to 25 u, melted the middle of the stack at 5000 K, held it at 3200 K for 4.5 ps, cooled it to 1400 K in 9 ps and then to 100 K, and relaxed it. r²SCAN at 500 eV (PAW, Γ point, dipole correction) then relaxed it for up to 12 steps, towards 0.12 eV/Å. Atoms tagged 0 stayed where the potentials put them, and those tagged 2 moved as one body. The undoped stacks' and crystalline oxides' values were calculated beforehand in the DFT code, with the same PAW files. A threshold shift is the vacuum step of a blank, which is the same stack with a layer of HfO₂, less this stack's.", "check_against_measurements": "This method missed its check: for six elements, differences between mean shifts were 0.32 V off, where 0.25 was allowed and predicting no change gives 0.44. That supports a large change's direction, and not its size. The other quantities are unchecked. No measured shift was compared for Pb. Measured with Sr alone, in other stacks: the most negative of five caps of unknown dose (Kirsch et al., Applied Physics Letters, 2008), whose shifts were 0.25 to 0.6 V in size (Sivasubramani et al., VLSI Symposium 2007).", "limits": "There is no silicon channel, gate metal or fixed charge, and the layer was put at the interface by hand. The potentials have no explicit long-range electrostatics. PET-MAD's energies favour large dipoles more than r²SCAN's do, so it probably exaggerates differences between layers. The slab's free faces can set its gap. The melt's height is fixed by an assumed volume for each oxide, which the added thickness mostly repeats.", "note": "This is one small glass. Its step scatters from glass to glass by 0.6 to 1.2 V, depending on the layer, so only the mean of many is a prediction. A state's shares are as the DFT code divides it among the atoms, and another division would give other shares.", "zero_of_the_shifts": "The blank only adds HfO₂ to HfO₂, which should shift nothing, yet its vacuum step lies 0.26 ± 0.05 V from that of the stack with no layer, for an unknown cause. So the zero of these shifts is unsure by about that much, and those from the blank were mostly more negative than the measured ones.", "threshold_shift_of_all_cells_V": {"mean": -1.01, "standard_error": 0.082, "cells": 128, "mean_from_the_stack_with_no_layer": -0.745}, "r2SCAN": {"vacuum_step_hafnia_less_silica_eV": -0.208, "slab_gap_eV": 3.292, "highest_filled_state_shares": {"O": 0.76, "Si": 0.02, "Hf": 0.02, "Pb": 0.21, "Sr": 0.0}, "lowest_empty_state_shares": {"O": 0.38, "Si": 0.01, "Hf": 0.03, "Pb": 0.4, "Sr": 0.18}, "threshold_shift_V": -0.847, "largest_force_left_eV_per_angstrom": 0.086, "dopants": {"Pb": {"effective_coordination_number": 3.59, "oxygen_bond_angstrom": 2.341, "share_of_its_oxygens_on_Si": 0.17, "share_of_its_oxygens_on_Hf": 0.83}, "Sr": {"effective_coordination_number": 4.53, "oxygen_bond_angstrom": 2.469, "share_of_its_oxygens_on_Si": 0.82, "share_of_its_oxygens_on_Hf": 0.27}}, "Si_O_Si_bridges": 45, "oxygens_on_one_Si": 6, "O_O_bonds": 0}, "structure_from_the_learned_potentials": {"cell_angstrom": [10.5, 10.5, 29.0], "elements": "O Si O O O Si Si Si Si O O Si O O Si O O Si O O O Si O O O O O Si Si Si O O O O O Si O Si O Si O O O Si Si O O O Si Si O O Si O Si O O O O O O Si O O Si O O O O O O Si Hf O O Hf O Hf O Hf O O Hf O Hf O O O O O Hf Hf Hf O O Hf O O O Hf O Hf O Hf O O O O Hf Hf Hf Hf O Hf O O O Hf O O O O O Hf O Hf O O O O Hf O O O O Hf O O O O O Hf O O Pb O O O Pb Pb O O O Sr Pb Sr Pb O Pb O", "tags": "0001011010000111101011011110001101000101110000011001111010000110010101112222112111222211111122212211222211112211122221122121221111122111212222111111111111111111", "positions_angstrom": [[9.705, 2.914, 5.17], [5.353, 4.503, 6.58], [2.316, 9.972, 5.694], [5.654, 4.021, 10.598], [0.91, 6.389, 7.51], [9.279, 3.265, 13.277], [4.983, 9.362, 11.386], [0.956, 6.766, 5.911], [2.219, 8.414, 10.842], [6.154, 0.969, 7.776], [7.594, 1.298, 5.608], [10.492, 2.656, 8.32], [0.578, 3.699, 7.224], [8.2, 8.423, 10.038], [4.61, 2.708, 11.033], [1.592, 7.342, 9.829], [2.109, 9.878, 10.106], [9.18, 1.547, 5.946], [5.36, 9.965, 9.914], [6.654, 5.392, 6.201], [0.719, 4.698, 11.434], [10.495, 8.441, 13.106], [1.204, 1.643, 8.698], [10.417, 10.087, 13.028], [8.11, 2.833, 14.344], [6.358, 8.429, 11.858], [8.755, 4.27, 12.022], [7.882, 5.614, 7.207], [3.874, 9.891, 6.231], [2.011, 6.292, 8.696], [9.311, 4.598, 16.519], [6.616, 6.231, 9.936], [5.508, 2.968, 6.064], [3.055, 5.618, 12.011], [10.183, 0.298, 5.597], [0.75, 9.684, 6.16], [4.953, 0.424, 5.528], [8.075, 6.937, 9.478], [9.308, 1.839, 7.545], [2.3, 4.605, 11.039], [10.238, 0.209, 10.324], [3.047, 3.179, 11.176], [0.666, 5.363, 5.088], [6.073, 1.426, 6.21], [3.725, 6.947, 6.393], [9.153, 5.271, 6.362], [5.13, 4.514, 8.202], [2.284, 4.888, 9.413], [9.756, 4.574, 10.756], [10.303, 4.247, 5.903], [4.221, 5.457, 5.936], [9.882, 3.406, 9.626], [0.954, 0.085, 9.188], [8.13, 10.415, 11.854], [6.278, 4.725, 9.295], [3.804, 10.355, 7.795], [9.724, 1.969, 12.357], [2.442, 7.147, 5.457], [4.506, 8.368, 6.156], [0.769, 9.697, 7.793], [0.193, 8.203, 5.694], [7.924, 8.823, 11.58], [9.004, 7.997, 12.46], [7.91, 7.113, 7.857], [4.909, 0.551, 8.745], [1.323, 8.203, 12.163], [7.689, 4.542, 8.428], [4.533, 1.836, 9.645], [3.37, 6.848, 7.99], [3.83, 8.182, 11.122], [9.26, 5.98, 10.053], [9.708, 0.468, 11.853], [0.929, 6.696, 23.474], [0.92, 2.694, 21.906], [0.928, 5.22, 22.09], [4.426, 1.442, 23.486], [5.818, 9.573, 15.773], [6.165, 5.039, 18.578], [2.678, 5.546, 23.906], [0.876, 2.477, 19.803], [9.306, 1.431, 16.967], [2.668, 6.613, 19.885], [6.176, 4.106, 22.38], [6.178, 0.294, 23.912], [0.925, 1.439, 23.485], [7.924, 10.473, 22.091], [4.774, 0.873, 18.821], [2.652, 3.898, 20.147], [7.934, 9.474, 18.146], [4.474, 6.166, 18.229], [4.255, 2.54, 19.829], [6.063, 10.256, 17.596], [7.927, 6.695, 23.476], [4.423, 7.943, 21.898], [0.926, 10.474, 22.084], [9.674, 5.052, 18.586], [2.675, 2.736, 23.86], [7.922, 2.696, 21.9], [6.18, 9.084, 20.202], [2.805, 10.409, 18.582], [6.179, 7.985, 23.854], [7.926, 1.444, 23.484], [4.428, 10.47, 22.097], [2.676, 4.104, 22.384], [9.913, 3.95, 20.271], [4.381, 8.911, 18.068], [2.759, 9.095, 20.221], [7.859, 6.383, 18.066], [6.176, 9.357, 22.382], [9.676, 9.36, 22.37], [4.465, 7.683, 19.736], [9.876, 10.396, 18.445], [2.618, 1.35, 20.083], [4.427, 6.69, 23.481], [2.67, 7.988, 23.851], [9.669, 2.74, 23.862], [7.922, 7.945, 21.891], [0.907, 7.672, 19.73], [0.889, 3.698, 18.162], [9.678, 5.551, 23.904], [4.426, 5.219, 22.091], [4.36, 3.631, 18.132], [9.677, 7.991, 23.841], [2.622, 5.144, 18.358], [4.423, 2.692, 21.901], [2.675, 9.356, 22.376], [9.581, 6.648, 19.917], [4.626, 10.172, 12.665], [9.634, 9.139, 20.168], [3.108, 0.278, 16.582], [7.865, 7.883, 19.716], [9.678, 0.296, 23.902], [6.177, 5.544, 23.904], [0.862, 6.237, 18.185], [6.431, 4.535, 16.442], [7.995, 2.922, 16.492], [2.672, 0.294, 23.905], [9.721, 1.268, 19.882], [7.926, 5.223, 22.088], [0.929, 7.945, 21.887], [6.174, 2.737, 23.855], [9.675, 4.108, 22.385], [5.933, 3.803, 20.232], [1.093, 1.078, 18.193], [7.556, 1.84, 19.879], [0.156, 7.633, 14.453], [0.964, 9.095, 18.272], [6.251, 6.556, 19.98], [0.902, 2.326, 16.253], [1.467, 5.626, 14.317], [0.024, 3.868, 14.071], [7.909, 3.656, 18.468], [2.709, 4.81, 16.305], [5.265, 6.131, 12.012], [4.441, 3.423, 15.915], [6.256, 0.876, 13.94], [7.99, 6.24, 15.825], [6.516, 1.541, 16.688], [3.703, 8.919, 15.669], [5.262, 2.333, 12.402]]}, "structure_after_r2SCAN": {"cell_angstrom": [10.5, 10.5, 29.0], "elements": "O Si O O O Si Si Si Si O O Si O O Si O O Si O O O Si O O O O O Si Si Si O O O O O Si O Si O Si O O O Si Si O O O Si Si O O Si O Si O O O O O O Si O O Si O O O O O O Si Hf O O Hf O Hf O Hf O O Hf O Hf O O O O O Hf Hf Hf O O Hf O O O Hf O Hf O Hf O O O O Hf Hf Hf Hf O Hf O O O Hf O O O O O Hf O Hf O O O O Hf O O O O Hf O O O O O Hf O O Pb O O O Pb Pb O O O Sr Pb Sr Pb O Pb O", "tags": "0001011010000111101011011110001101000101110000011001111010000110010101112222112111222211111122212211222211112211122221122121221111122111212222111111111111111111", "positions_angstrom": [[9.705, 2.914, 5.17], [5.353, 4.503, 6.58], [2.316, 9.972, 5.694], [5.628, 4.016, 10.578], [0.91, 6.389, 7.51], [9.228, 3.333, 12.942], [4.914, 9.364, 11.412], [0.956, 6.766, 5.911], [2.14, 8.43, 10.876], [6.154, 0.969, 7.776], [7.594, 1.298, 5.608], [10.492, 2.656, 8.32], [0.578, 3.699, 7.224], [8.086, 8.482, 9.977], [4.538, 2.731, 10.965], [1.589, 7.336, 9.841], [2.009, 9.899, 10.147], [9.18, 1.547, 5.946], [5.312, 9.99, 9.948], [6.654, 5.392, 6.201], [0.758, 4.838, 11.359], [10.381, 8.642, 13.067], [1.204, 1.643, 8.698], [10.314, 10.271, 12.834], [7.962, 3.081, 13.906], [6.277, 8.408, 11.842], [8.776, 4.483, 11.828], [7.882, 5.614, 7.207], [3.874, 9.891, 6.231], [2.011, 6.292, 8.696], [9.583, 5.172, 15.813], [6.654, 6.216, 9.973], [5.508, 2.968, 6.064], [3.182, 5.631, 11.914], [10.183, 0.298, 5.597], [0.75, 9.684, 6.16], [4.953, 0.424, 5.528], [8.059, 6.98, 9.46], [9.308, 1.839, 7.545], [2.339, 4.651, 11.004], [10.082, 0.182, 10.131], [2.972, 3.171, 11.119], [0.666, 5.363, 5.088], [6.073, 1.426, 6.21], [3.725, 6.947, 6.393], [9.153, 5.271, 6.362], [5.13, 4.514, 8.202], [2.303, 4.879, 9.363], [9.834, 4.732, 10.619], [10.303, 4.247, 5.903], [4.221, 5.457, 5.936], [9.92, 3.501, 9.563], [0.915, 0.089, 9.163], [7.981, 10.459, 11.717], [6.278, 4.735, 9.303], [3.804, 10.355, 7.795], [9.464, 2.067, 11.933], [2.442, 7.147, 5.457], [4.506, 8.368, 6.156], [0.769, 9.697, 7.793], [0.193, 8.203, 5.694], [7.808, 8.858, 11.513], [8.943, 8.104, 12.378], [7.91, 7.113, 7.857], [4.909, 0.551, 8.745], [1.217, 8.252, 12.196], [7.689, 4.542, 8.428], [4.487, 1.859, 9.578], [3.37, 6.848, 7.99], [3.736, 8.242, 11.173], [9.354, 6.124, 9.914], [9.544, 0.529, 11.623], [1.202, 7.164, 22.808], [1.194, 3.161, 21.24], [1.202, 5.687, 21.424], [4.7, 1.91, 22.821], [6.093, 9.826, 15.399], [6.45, 5.479, 17.941], [2.952, 6.013, 23.241], [1.141, 2.93, 19.131], [9.668, 1.779, 16.253], [2.934, 7.023, 19.237], [6.45, 4.573, 21.714], [6.452, 0.761, 23.247], [1.198, 1.906, 22.82], [8.198, 10.94, 21.426], [4.978, 1.297, 18.16], [2.914, 4.332, 19.502], [8.284, 9.814, 17.511], [4.763, 6.576, 17.595], [4.501, 2.958, 19.19], [6.342, 10.554, 17.209], [8.201, 7.162, 22.811], [4.697, 8.41, 21.233], [1.2, 10.942, 21.419], [9.981, 5.499, 17.924], [2.949, 3.203, 23.195], [8.195, 3.163, 21.235], [6.465, 9.579, 19.421], [3.066, 10.81, 17.964], [6.453, 8.453, 23.188], [8.2, 1.911, 22.819], [4.701, 10.938, 21.432], [2.95, 4.571, 21.719], [10.2, 4.403, 19.606], [4.585, 9.314, 17.501], [2.988, 9.514, 19.584], [8.13, 6.808, 17.455], [6.45, 9.824, 21.716], [9.949, 9.827, 21.705], [4.719, 8.076, 19.104], [10.153, 10.789, 17.788], [2.873, 1.783, 19.456], [4.701, 7.157, 22.816], [2.944, 8.456, 23.186], [9.943, 3.207, 23.197], [8.196, 8.412, 21.226], [1.192, 8.112, 19.078], [1.171, 4.124, 17.463], [9.951, 6.018, 23.238], [4.7, 5.686, 21.425], [4.559, 4.036, 17.494], [9.951, 8.458, 23.176], [2.897, 5.555, 17.727], [4.697, 3.159, 21.236], [2.949, 9.824, 21.711], [9.883, 7.076, 19.258], [4.627, 10.195, 12.707], [9.934, 9.573, 19.531], [3.244, 0.574, 15.902], [8.177, 8.295, 19.068], [9.952, 0.763, 23.236], [6.45, 6.011, 23.239], [1.155, 6.679, 17.492], [6.673, 4.907, 15.864], [8.293, 3.253, 15.952], [2.946, 0.761, 23.24], [9.978, 1.71, 19.196], [8.2, 5.69, 21.423], [1.202, 8.412, 21.222], [6.447, 3.204, 23.19], [9.948, 4.575, 21.72], [6.206, 4.236, 19.555], [1.375, 1.483, 17.585], [7.837, 2.265, 19.252], [-0.111, 8.034, 14.518], [1.234, 9.503, 17.608], [6.527, 7.012, 19.357], [1.377, 2.337, 15.505], [1.08, 5.744, 14.448], [0.044, 3.625, 13.774], [8.249, 4.087, 17.838], [3.026, 5.285, 15.655], [5.372, 6.02, 12.208], [4.71, 3.811, 15.312], [6.461, 1.046, 13.732], [8.174, 6.827, 15.219], [6.897, 1.853, 16.281], [3.97, 9.22, 15.019], [5.159, 2.337, 12.333]]}, "run_times": ["melt and quench of 2 cells with the learned potential PET-MAD, 64 runs (160 atoms): 2,044 to 4,398 s each on 4 vCPUs (AMD EPYC, Intel Xeon).", "r²SCAN relaxation, 128 runs (160 atoms): 132 to 1,260 s each on 16 vCPUs (AMD EPYC, Intel Xeon).", "HSE06 single point, 4 runs (160 atoms): 402 to 963 s each on 16 vCPUs (AMD EPYC, Intel Xeon)."]}